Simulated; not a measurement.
{"formula": "UPd5Al2", "space_group": "I4/mmm", "property": "Bader charges", "method": {"name": "r²SCAN, with Bader's analysis of the density", "program": "our DFT code", "known_error": "In our tests on over 100 crystals, our DFT code's and VASP's mean charges of an element differed by 0.01 e in the median, and by about 0.3 e at most, in perchlorates, where our DFT code's match a calculation with all the electrons."}, "notes": ["Sites are numbered by element in the order of the structure's list, and are given only where an element's atoms differ by 0.05 e or more.", "A Bader charge is not an oxidation state: in a salt it's usually smaller, and in an alloy it also counts how the atoms share the space.", "Our own script averages the atoms' charges, and gives any maximum of the density on a bond between two like atoms of a non-metal or metalloid to those atoms.", "Electrons between the atoms, as in an electride, count as an atom's unless the density has a maximum there.", "The values leave out spin–orbit coupling.", "The remaining notes are on the crystal's structure and ground state.", "A partly filled 5f shell has several states in r²SCAN, and a calculation can end in one that is up to 0.1 eV per atom above the lowest, with another gap and another ranking of the magnetic orders. In our tests, r²SCAN's volumes for metals with moments on uranium ran from 4% too small to 7% too large.", "DFT can miss strong correlation in the 5f bands of uranium, so the real states at the Fermi level may be quite different.", "r²SCAN can give a metal moments that are too large, or that the real one lacks, and can choose the wrong order."], "caution": "The crystal's structure or ground state is in some doubt; see the notes after the results.", "values": {"mean_charges_e": {"U": 1.58, "Pd": -1.08, "Al": 1.91}, "charges_of_unlike_sites_e": {"Pd1": -0.58, "Pd2": -1.21}, "mean_basin_volumes_Å3": {"U": 18.9, "Pd": 19.6, "Al": 6.0}}, "structure": {"cell": {"a": 4.159, "c": 14.902}, "sites": [["U", "2a", 0, 0, 0], ["Pd", "2b", 0, 0, 0.5], ["Pd", "8g", 0, 0.5, 0.1457], ["Al", "4e", 0, 0, 0.2537]], "relaxed_in": "r²SCAN", "starting_structure": "a calculated one from the Materials Project"}, "ground_state": {"method": "r²SCAN", "program": "our DFT code", "energy_above_hull_meV_per_atom": 2, "magnetic_order": "ferromagnetic", "kind_of_order_is_decided_in_this_method": false}, "notes_on_the_results": {"notes": ["The remaining notes are on the crystal's structure and ground state.", "The ground state's moments on uranium are the spins alone, without the orbital moments that spin–orbit coupling brings. The real moments on uranium, and their order, may be quite different, and in many such metals they vanish.", "The magnetic order is undecided, since the lowest states are too close to rank with confidence."]}, "run_times": {"this_property": ["Our DFT code, r²SCAN single point with Bader charges (8 atoms, 784 k-points, spin-polarised): 88 s on 4 vCPUs (AMD EPYC)."]}}